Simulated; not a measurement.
{"material": "amorphous B₅₁Si₄₉ oxynitride with 30% N", "nominal_atomic_percent": {"B": 20.26, "N": 18.08, "O": 42.19, "Si": 19.46}, "how_its_cells_were_made": "The learned potential PET-MAD-S 1.6 cooled 6 melts of about 99 atoms (starting temperature 3700 to 4400 K) at 100 to 120 K/ps, with its pressure corrected to DFT's, to 45% of their starting temperature, and then to 300 K in a few ps. VASP, in r²SCAN+rVV10 without spin, then relaxed each glass's atoms and volume at 0 K. Springs kept the hot anions from pairing. So fast a quench leaves more disorder than a real glass has, and the composition may really crystallise or unmix.", "caution": "Some of these results are doubtful; see the notes after them.", "cell": "Number 2 of 6. One cell's values scatter about the glass's.", "atoms_in_the_cell": {"B": 20, "N": 18, "O": 43, "Si": 20}, "structure": {"method": "A learned potential's quench, last relaxed in r²SCAN+rVV10 by our DFT code.", "cubic_cell_side_angstrom": 11.0, "positions_angstrom": {"B": [[8.09, 5.56, 3.37], [0.03, 3.75, 5.2], [4.77, 9.91, 2.22], [6.07, 5.27, 3.34], [1.83, 2.39, 4.3], [5.97, 2.13, 6.18], [4.55, 9.54, 8.52], [4.69, 3.23, 7.8], [1.76, 6.31, 9.27], [8.78, 9.01, 2.8], [0.7, 1.1, 5.7], [6.89, 9.86, 8.54], [7.32, 1.16, 8.21], [3.69, 5.37, 7.91], [5.73, 10.19, 10.79], [5.81, 8.56, 6.78], [5.02, 4.59, 5.84], [2.82, 4.91, 0.02], [4.3, 5.47, 1.62], [3.57, 6.54, 5.72]], "N": [[0.6, 2.44, 5.08], [7.36, 4.44, 2.99], [3.46, 10.46, 8.36], [3.11, 7.46, 4.95], [8.97, 7.43, 8.45], [2.05, 1.62, 9.44], [4.13, 5.56, 6.53], [5.71, 9.78, 9.37], [5.73, 8.41, 5.39], [5.46, 3.46, 6.61], [4.64, 9.83, 0.73], [0.27, 10.95, 4.93], [4.79, 0.34, 2.51], [0.66, 6.91, 2.26], [1.7, 5.76, 10.61], [5.13, 4.78, 4.41], [1.59, 0.92, 6.84], [7.63, 9.03, 3.39]], "O": [[1.39, 9.69, 2.79], [1.31, 3.7, 7.77], [10.96, 4.75, 1.55], [7.79, 10.86, 8.47], [2.93, 6.29, 8.52], [0.38, 4.68, 4.23], [10.2, 6.66, 10.79], [7.26, 1.96, 9.31], [9.3, 2.77, 2.18], [10.76, 0.65, 2.25], [4.47, 1.15, 10.5], [2.68, 3.57, 0.21], [4.47, 8.98, 3.16], [4.02, 5.51, 0.3], [0.32, 2.38, 0.4], [7.08, 2.64, 0.78], [9.99, 4.88, 8.79], [6.79, 10.99, 0.18], [9.95, 8.99, 2.26], [3.48, 10.11, 5.56], [5.5, 5.76, 2.14], [3.27, 4.99, 2.45], [7.08, 1.74, 3.18], [2.76, 3.36, 4.48], [9.09, 1.08, 0.18], [4.45, 1.91, 8.07], [2.06, 1.28, 3.52], [6.89, 1.44, 6.94], [10.5, 2.24, 8.16], [4.08, 4.21, 8.53], [4.68, 2.8, 2.75], [7.03, 8.94, 7.44], [0.06, 8.29, 4.56], [9.35, 6.01, 3.35], [8.2, 7.53, 5.72], [7.03, 6.42, 3.86], [2.5, 1.01, 1.0], [9.7, 9.39, 6.58], [4.69, 8.57, 7.54], [1.33, 9.26, 6.78], [10.2, 4.15, 6.22], [5.43, 1.52, 5.07], [0.67, 6.85, 8.66]], "Si": [[8.69, 8.22, 7.09], [5.49, 1.55, 3.44], [10.12, 1.73, 1.25], [7.69, 2.95, 2.27], [7.16, 7.95, 4.55], [3.61, 1.02, 9.12], [0.86, 0.16, 3.32], [3.91, 3.98, 3.54], [4.11, 8.78, 4.75], [1.16, 2.05, 8.08], [10.64, 3.86, 7.76], [0.41, 6.08, 0.69], [1.86, 2.19, 0.04], [7.54, 1.4, 10.84], [0.08, 9.42, 5.74], [10.12, 6.52, 9.14], [10.86, 5.52, 2.98], [0.38, 8.42, 2.96], [2.5, 10.39, 6.87], [4.04, 0.48, 0.95]]}}, "density": {"method": "The volume that VASP's r²SCAN+rVV10 gave after the learned potential's quench.", "known_error": "It was 4% from the measured density (root mean square) in 45 oxide glasses and dense films.", "g_per_cm3": 2.14}, "thermal_conductivity": {"method": "Calculated by the harmonic theory of Allen and Feldman, in r²SCAN+rVV10 without spin, by our plane-wave PAW DFT code. That relaxed the cell's atoms again at its volume, to 0.003 eV/Å, and found its force constants by perturbation theory, at 500 eV and Γ. They were interpolated to 4×4×4 wavevectors, with the long-ranged forces of the Born charges. A mode's diffusivity sums its couplings to the others by the heat flux, and we gave that sum's delta function a Gaussian's standard deviation of 1.9 meV, which is four spacings of the lower half of the modes. The modes have Bose–Einstein statistics, and the structure is frozen at every temperature. Anharmonicity, the long free paths of sound waves, any electrons' heat and a film's interfaces are left out.", "known_error": "It usually reads low, and it failed its check on films. For about 55 bulk oxide glasses at room temperature, it gave a median 0.8 of the measured value, and 0.65 to 1.1 for eight in ten. About a quarter of those were measured as diffusivities, which we multiplied by our own heat capacities. For 19 oxide and nitride films the median was 0.8 too, but that range was 0.5 to 1.6, and it predicted the changes between one laboratory's films no better than assuming none. In–Zn and In–Ga–Zn oxides read 0.45 to 0.75, and no oxide of Hf or Zr could be checked. Other temperatures are nearly unchecked, and the cold values can be much lower still, as Si₃N₄'s was at 100 K.", "at_300_k_w_per_m_k": 0.795, "along_x_y_and_z_at_300_k_w_per_m_k": [0.755, 0.674, 0.957], "by_temperature_w_per_m_k": {"100 K": 0.356, "150 K": 0.513, "200 K": 0.631, "250 K": 0.723, "300 K": 0.795, "400 K": 0.902, "500 K": 0.973, "600 K": 1.02}}, "dielectric_response": {"method": "Perturbation theory in r²SCAN+rVV10 by our DFT code, on a shifted 2×2×2 mesh, with the ions' part from the harmonic modes at Γ. One soft mode can dominate that part in a cell.", "known_error": "These weren't themselves checked against measurements. In 356 oxide cells both constants were a median 2% above those of a method in VASP, whose static constant erred by about 25% against measured oxides. That one was 1.6 to 1.8 times too high for five of nine films with much La or Zr, and only 0.4 to 0.6 of the four highest measured constants, those of Nb₂O₅, SrTa₂O₆, LaLuO₃ and a bismuth borate.", "electronic_dielectric_constant": 2.47, "static_dielectric_constant": 4.14, "mean_born_charges_e": {"B": 2.07, "N": -1.9, "O": -1.64, "Si": 3.17}}, "notes_on_the_results": {"caution": ["In this cell, as last relaxed in r²SCAN+rVV10 by our DFT code, boron has only two neighbours within 2 Å at 2 of 20 sites. The learned potential's fast quench often leaves such atoms, which a real glass needn't have. In r²SCAN+rVV10, cells with them typically have a harmonic mode at 1,800 to 2,100 cm⁻¹, which cells without them lack."]}, "run_times": ["r²SCAN+rVV10 relaxation, perturbation theory with a field and Allen–Feldman sums in our DFT code (101 atoms): 409 s on 16 vCPUs (AMD EPYC)."]}